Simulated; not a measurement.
{"series": "The ions of CrOₙBr, in the gas", "what_changes": "the number of O ligands, n", "about": "These values are gathered from the members' own records, and the series may have further members that aren't given here. A pair of members is compared in the methods that have both. The methods disagree on it if two put it in opposite orders, each by more than any stated margin, and it's otherwise too close to tell if one is within that margin. Signs are counted likewise. A percentage is null where the mean size is within the margin. Agreement between methods doesn't show that they're right.", "quantities": [{"quantity": "the vertical ionisation energy, in eV", "methods_and_checks": ["Single points in PySCF, in a triple-zeta basis with diffuse functions (quadruple zeta for CCSD(T)), on ωB97X-D3(BJ) structures, with a shared spin–orbit shift and, unless the value is vertical, zero-point energy. A member may never have been made. The check that follows covers only the members that are marked as within it. On 24 measured vertical ionisation energies of transition metals' compounds (d⁰ and d¹⁰ halides and oxides, metallocenes and two carbonyls), ωB97M-V is off by a mean of 0.22 eV (2.3%), which passes the limit of 5% that was set beforehand, as do its trends."], "members": [{"member": "CrBr", "note": "In r²SCAN-D4, CrBr⁺ at the neutral's structure slid away from the electronic state that it started in.", "ωB97M-V": 8.22, "PBE0-D3(BJ)": 8.34, "r²SCAN-D4": 8.31, "B2GP-PLYP-D3(BJ)": 8.29, "CCSD(T)": 8.25}, {"member": "CrOBr", "note": "In ωB97M-V, CrOBr⁺ at the neutral's structure is a mixture of spins (⟨S²⟩ is 2.23, against 2.00 for a pure triplet), and no energy is corrected for that. In the reference determinant of B2GP-PLYP-D3(BJ), CrOBr is a mixture of spins (⟨S²⟩ is 4.23, against 3.75 for a pure quartet), which makes B2GP-PLYP-D3(BJ) less sure.", "ωB97M-V": 9.42, "PBE0-D3(BJ)": 9.31, "r²SCAN-D4": 9.13, "B2GP-PLYP-D3(BJ)": 9.66, "CCSD(T)": 9.28}, {"member": "CrO2Br", "note": "The double hybrid lies 2.62 eV outside the other functionals' range for this value. Either side may be wrong, as where one determinant describes a species badly. In ωB97M-V, CrO2Br⁺ at the neutral's structure is a mixture of spins (⟨S²⟩ is 0.24, against 0.00 for a pure singlet), and no energy is corrected for that. Its own record has more doubts.", "ωB97M-V": 10.95, "PBE0-D3(BJ)": 10.82, "r²SCAN-D4": 10.37, "B2GP-PLYP-D3(BJ)": 13.56, "CCSD(T)": 10.98}], "agreement": {"margin": 0.05, "all methods": {"on_each_member's_sign": {"agree": 3, "disagree": 0}, "on_each_pair's_order": {"agree": 3, "disagree": 0}}, "PBE0-D3(BJ) against ωB97M-V": {"on_each_member's_sign": {"agree": 3, "disagree": 0}, "on_each_pair's_order": {"agree": 3, "disagree": 0}, "mean_difference": -0.04, "mean_absolute_difference_as_percent_of_the_mean_size": 1.3, "mean_absolute_difference_in_changes_between_members_as_percent_of_their_mean_size": 9.2}, "r²SCAN-D4 against ωB97M-V": {"on_each_member's_sign": {"agree": 3, "disagree": 0}, "on_each_pair's_order": {"agree": 3, "disagree": 0}, "mean_difference": -0.26, "mean_absolute_difference_as_percent_of_the_mean_size": 3.4, "mean_absolute_difference_in_changes_between_members_as_percent_of_their_mean_size": 24.5}, "B2GP-PLYP-D3(BJ) against ωB97M-V": {"on_each_member's_sign": {"agree": 3, "disagree": 0}, "on_each_pair's_order": {"agree": 3, "disagree": 0}, "mean_difference": 0.973, "mean_absolute_difference_as_percent_of_the_mean_size": 10.2, "mean_absolute_difference_in_changes_between_members_as_percent_of_their_mean_size": 93.0}, "CCSD(T) against ωB97M-V": {"on_each_member's_sign": {"agree": 3, "disagree": 0}, "on_each_pair's_order": {"agree": 3, "disagree": 0}, "mean_difference": -0.0267, "mean_absolute_difference_as_percent_of_the_mean_size": 0.7, "mean_absolute_difference_in_changes_between_members_as_percent_of_their_mean_size": 6.2}}}, {"quantity": "the adiabatic ionisation energy, in eV", "methods_and_checks": ["Single points in PySCF, in a triple-zeta basis with diffuse functions (quadruple zeta for CCSD(T)), on ωB97X-D3(BJ) structures, with a shared spin–orbit shift and, unless the value is vertical, zero-point energy. A member may never have been made. Each ion has the lowest form that any start reached. Other isomers weren't searched for, and may lie lower. The check that follows covers only the members that are marked as within it. On 23 measured adiabatic ionisation energies of transition metals' compounds (small oxides, carbonyls, Cp compounds and three monofluorides), ωB97M-V is off by a mean of 0.22 eV (2.9%), which passes the limit of 5% that was set beforehand, as do its trends."], "members": [{"member": "CrBr", "note": "In r²SCAN-D4, CrBr⁺ slid away from the electronic state that it started in.", "ωB97M-V": 8.16, "PBE0-D3(BJ)": 8.28, "r²SCAN-D4": 8.26, "B2GP-PLYP-D3(BJ)": 8.23, "CCSD(T)": 8.18}, {"member": "CrOBr", "note": "The methods disagree on the spin of CrOBr⁺: the singlet is lower in B2GP-PLYP-D3(BJ), by up to 0.43 eV. The relaxed CrOBr⁺ is taken as the triplet in every method. In the reference determinant of B2GP-PLYP-D3(BJ), CrOBr is a mixture of spins (⟨S²⟩ is 4.23, against 3.75 for a pure quartet), which makes B2GP-PLYP-D3(BJ) less sure. Its own record has more doubts.", "ωB97M-V": 9.19, "PBE0-D3(BJ)": 9.14, "r²SCAN-D4": 9.01, "B2GP-PLYP-D3(BJ)": 8.92, "CCSD(T)": 9.03}, {"member": "CrO2Br", "note": "The methods disagree on the spin of CrO2Br⁺: the triplet is lower in ωB97M-V, by up to 0.12 eV. The relaxed CrO2Br⁺ is taken as the singlet in every method. ωB97M-V is 0.76 eV from CCSD(T) for this value, so the main value is unsure. Its own record has more doubts.", "ωB97M-V": 10.61, "PBE0-D3(BJ)": 10.49, "r²SCAN-D4": 10.11, "B2GP-PLYP-D3(BJ)": 8.86, "CCSD(T)": 9.86}], "agreement": {"margin": 0.05, "all methods": {"on_each_member's_sign": {"agree": 3, "disagree": 0}, "on_each_pair's_order": {"agree": 2, "disagree": 1}}, "PBE0-D3(BJ) against ωB97M-V": {"on_each_member's_sign": {"agree": 3, "disagree": 0}, "on_each_pair's_order": {"agree": 3, "disagree": 0}, "mean_difference": -0.0167, "mean_absolute_difference_as_percent_of_the_mean_size": 1.0, "mean_absolute_difference_in_changes_between_members_as_percent_of_their_mean_size": 9.8}, "r²SCAN-D4 against ωB97M-V": {"on_each_member's_sign": {"agree": 3, "disagree": 0}, "on_each_pair's_order": {"agree": 3, "disagree": 0}, "mean_difference": -0.193, "mean_absolute_difference_as_percent_of_the_mean_size": 2.8, "mean_absolute_difference_in_changes_between_members_as_percent_of_their_mean_size": 24.5}, "B2GP-PLYP-D3(BJ) against ωB97M-V": {"on_each_member's_sign": {"agree": 3, "disagree": 0}, "on_each_pair's_order": {"agree": 2, "disagree": 1}, "mean_difference": -0.65, "mean_absolute_difference_as_percent_of_the_mean_size": 7.5, "mean_absolute_difference_in_changes_between_members_as_percent_of_their_mean_size": 74.3}, "CCSD(T) against ωB97M-V": {"on_each_member's_sign": {"agree": 3, "disagree": 0}, "on_each_pair's_order": {"agree": 3, "disagree": 0}, "mean_difference": -0.297, "mean_absolute_difference_as_percent_of_the_mean_size": 3.3, "mean_absolute_difference_in_changes_between_members_as_percent_of_their_mean_size": 31.4}}}, {"quantity": "the adiabatic electron affinity, in eV", "methods_and_checks": ["Single points in PySCF, in a triple-zeta basis with diffuse functions (quadruple zeta for CCSD(T)), on ωB97X-D3(BJ) structures, with a shared spin–orbit shift and, unless the value is vertical, zero-point energy. A member may never have been made. Each ion has the lowest form that any start reached. Other isomers weren't searched for, and may lie lower. The check that follows covers only the members that are marked as within it. On 36 measured adiabatic electron affinities of transition metals' compounds (mostly oxides and carbonyls, with only two halides), ωB97M-V is off by a mean of 0.20 eV (9.8%), which passes the limit of 12% that was set beforehand, as do its trends."], "members": [{"member": "CrBr", "note": "The quintet of CrBr⁻ lies too close to its septet to be sure of its spin.", "ωB97M-V": 1.15, "PBE0-D3(BJ)": 1.24, "r²SCAN-D4": 1.3, "B2GP-PLYP-D3(BJ)": 1.15, "CCSD(T)": 1.24}, {"member": "CrOBr", "note": "In the reference determinant of B2GP-PLYP-D3(BJ), CrOBr is a mixture of spins (⟨S²⟩ is 4.23, against 3.75 for a pure quartet), which makes B2GP-PLYP-D3(BJ) less sure.", "ωB97M-V": 2.04, "PBE0-D3(BJ)": 2.01, "r²SCAN-D4": 1.92, "B2GP-PLYP-D3(BJ)": 2.28, "CCSD(T)": 1.9}, {"member": "CrO2Br", "note": "In B2GP-PLYP-D3(BJ) the adiabatic affinity is above the vertical detachment energy, by up to 0.13 eV in electronic energy, which a method's own lowest structures and states couldn't give. These are single points on ωB97X-D3(BJ)'s, so at least one of the two values is poor there. In the reference determinant of CCSD(T), CrO2Br is a mixture of spins (⟨S²⟩ is 1.23, against 0.75 for a pure doublet), which makes CCSD(T) and B2GP-PLYP-D3(BJ) less sure.", "ωB97M-V": 3.69, "PBE0-D3(BJ)": 3.57, "r²SCAN-D4": 3.17, "B2GP-PLYP-D3(BJ)": 3.03, "CCSD(T)": 3.53}], "agreement": {"margin": 0.05, "all methods": {"on_each_member's_sign": {"agree": 3, "disagree": 0}, "on_each_pair's_order": {"agree": 3, "disagree": 0}}, "PBE0-D3(BJ) against ωB97M-V": {"on_each_member's_sign": {"agree": 3, "disagree": 0}, "on_each_pair's_order": {"agree": 3, "disagree": 0}, "mean_difference": -0.02, "mean_absolute_difference_as_percent_of_the_mean_size": 3.5, "mean_absolute_difference_in_changes_between_members_as_percent_of_their_mean_size": 8.3}, "r²SCAN-D4 against ωB97M-V": {"on_each_member's_sign": {"agree": 3, "disagree": 0}, "on_each_pair's_order": {"agree": 3, "disagree": 0}, "mean_difference": -0.163, "mean_absolute_difference_as_percent_of_the_mean_size": 11.5, "mean_absolute_difference_in_changes_between_members_as_percent_of_their_mean_size": 26.4}, "B2GP-PLYP-D3(BJ) against ωB97M-V": {"on_each_member's_sign": {"agree": 3, "disagree": 0}, "on_each_pair's_order": {"agree": 3, "disagree": 0}, "mean_difference": -0.14, "mean_absolute_difference_as_percent_of_the_mean_size": 13.1, "mean_absolute_difference_in_changes_between_members_as_percent_of_their_mean_size": 35.4}, "CCSD(T) against ωB97M-V": {"on_each_member's_sign": {"agree": 3, "disagree": 0}, "on_each_pair's_order": {"agree": 3, "disagree": 0}, "mean_difference": -0.07, "mean_absolute_difference_as_percent_of_the_mean_size": 5.7, "mean_absolute_difference_in_changes_between_members_as_percent_of_their_mean_size": 9.8}}}, {"quantity": "the peak of the total cross section for ionisation by electrons, in Å²", "methods_and_checks": ["The binary-encounter-Bethe (BEB) model, on PySCF's Hartree–Fock orbitals with its threshold moved to DFT's ionisation energy, or on G₀W₀'s levels from ωB97X-D3(BJ). Both have core potentials beyond Ne. On 1 measured peak cross section of a transition metal's compound, BEB on Hartree–Fock's levels is off by 0.30 Å² (2.0%), but that is too few to judge."], "members": [{"member": "CrBr", "BEB on Hartree–Fock's levels": 8.56, "BEB on G₀W₀'s levels": 9.39}, {"member": "CrOBr", "note": "In the reference determinant of B2GP-PLYP-D3(BJ), CrOBr is a mixture of spins (⟨S²⟩ is 4.23, against 3.75 for a pure quartet), which makes B2GP-PLYP-D3(BJ) less sure.", "BEB on Hartree–Fock's levels": 8.32, "BEB on G₀W₀'s levels": 9.18}, {"member": "CrO2Br", "note": "In the reference determinant of CCSD(T), CrO2Br is a mixture of spins (⟨S²⟩ is 1.23, against 0.75 for a pure doublet), which makes CCSD(T) and B2GP-PLYP-D3(BJ) less sure.", "BEB on Hartree–Fock's levels": 8.78, "BEB on G₀W₀'s levels": 10.0}], "agreement": {"BEB on G₀W₀'s levels against BEB on Hartree–Fock's levels": {"on_each_member's_sign": {"agree": 3, "disagree": 0}, "on_each_pair's_order": {"agree": 3, "disagree": 0}, "mean_difference": 0.97, "mean_absolute_difference_as_percent_of_the_mean_size": 11.3, "mean_absolute_difference_in_changes_between_members_as_percent_of_their_mean_size": 84.8}}}, {"quantity": "the mean static electronic polarisability, in Å³", "methods_and_checks": ["ωB97M-V without its VV10 term, in PySCF, with all electrons in x2c-TZVPPall and diffuse functions. The polarisability is the electronic part alone, from the dipole in small static fields. The check that follows covers only the members that are marked as within it. On 16 measured polarisabilities (of hydrides, halides, three metallocenes and OsO4), ωB97M-V is off by a mean of 0.31 Å³ (3.6%), which passes the limit of 6% that was set beforehand, as do its trends."], "members": [{"member": "CrBr", "ωB97M-V": 9.72}, {"member": "CrOBr", "note": "In the reference determinant of B2GP-PLYP-D3(BJ), CrOBr is a mixture of spins (⟨S²⟩ is 4.23, against 3.75 for a pure quartet), which makes B2GP-PLYP-D3(BJ) less sure.", "ωB97M-V": 8.76}, {"member": "CrO2Br", "note": "In the reference determinant of CCSD(T), CrO2Br is a mixture of spins (⟨S²⟩ is 1.23, against 0.75 for a pure doublet), which makes CCSD(T) and B2GP-PLYP-D3(BJ) less sure.", "ωB97M-V": 8.85}]}]}